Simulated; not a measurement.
{"formula": "YNiSb", "space_group": "F-43m", "property": "the gap in a hybrid whose exact exchange follows the crystal's screening at every distance", "method": {"name": "a range-separated dielectric-dependent hybrid, starting from the crystal as relaxed in r²SCAN", "program": "dft", "run_in": "DD-RSH-CAM", "by_quantity": ["band gap: DD-RSH-CAM; without spin–orbit coupling, which may invert its bands"], "in_general": "DD-RSH-CAM (Chen et al., 2018, Phys. Rev. Materials 2, 073803) has full exact exchange at short range, and at long range a share 1/ε∞, by r²SCAN. Elements beyond Ni bring spin–orbit coupling, except beside some lanthanides. Zero-point motion is omitted. On 37 semiconductors without O or Cu, at measured cells, its mean error was 0.16 eV, and plain HSE06's 0.22. Many oxides' gaps are 0.5 to 1 eV too wide. The DFT code gives the permittivity, the screening and the levels. Our own scripts fit the range, and find the band edges, taking levels between the k-mesh's points from a like hybrid of shorter range.", "caveats": ["Where a band edge is made of d levels whose shell isn't full, DD-RSH-CAM's gap can be far too wide: by 1 to 3 eV in the monoxides from MnO to NiO (Liu et al., 2020, J. Phys.: Condens. Matter 32, 015502). In our tests it is 0.7 eV too wide in TiO₂, whose shell is empty, and in LiCoO₂, whose cobalt has no moment, it is 6.5 eV where HSE06 gives 4.2."]}, "notes": ["The DFT code calculated the crystal as relaxed in r²SCAN, with no atom moved, and made its orbitals self-consistent in the dielectric-dependent hybrid DD-RSH-CAM. Here its share of exact exchange falls from 100% at short range to 6.0% at long range, and the rest is PBE's. The share is half way down when two electrons are 0.36 Å apart.", "The share at long range is the inverse of the electronic permittivity, which by perturbation theory in r²SCAN is 16.7.", "Where a band edge is made of d levels whose shell isn't full, DD-RSH-CAM's gap can be far too wide: by 1 to 3 eV in the monoxides from MnO to NiO (Liu et al., 2020, J. Phys.: Condens. Matter 32, 015502). In our tests it is 0.7 eV too wide in TiO₂, whose shell is empty, and in LiCoO₂, whose cobalt has no moment, it is 6.5 eV where HSE06 gives 4.2."], "caution": "Some of these results are doubtful; see the notes after them.", "structure": {"cell": {"a": 6.33}, "sites": [["Y", "4a", 0, 0, 0], ["Ni", "4c", 0.25, 0.25, 0.25], ["Sb", "4b", 0.5, 0.5, 0.5]], "relaxed_in": "r²SCAN", "starting_structure": "a measured one from the Crystallography Open Database"}, "values": {"band_gap_by_DD-RSH-CAM_in_eV": null, "excess_of_the_least_direct_gap_over_the_band_gap_by_DD-RSH-CAM_in_eV": null, "electronic_permittivity_by_r²SCAN": 16.68, "inverse_range_of_the_screening_in_Å⁻¹": 1.33}, "notes_on_the_results": {"notes": ["The inverse range, μ = 1.33 Å⁻¹, is fitted to the screening, as calculated at 258 wavevectors in the random-phase approximation on r²SCAN's bands.", "Band gap in DD-RSH-CAM, without spin–orbit coupling: 0.19 eV, indirect, from Γ to X. The least direct gap is 1.30 eV, at a point near k = (0.13, 0.04, 0.01). Here k is in the reciprocal axes of the conventional cell.", "The gap with the coupling isn't given. With the coupling, r²SCAN's gap is 0.36 eV, but it may be one between inverted bands, which this hybrid would misjudge. In an ordinary gap the coupling makes about the same change in r²SCAN and in the hybrid, and that couldn't be shown here."], "on_the_method": {"caveats": ["The gap with the coupling isn't given. With the coupling, r²SCAN's gap is 0.36 eV, but it may be one between inverted bands, which this hybrid would misjudge."]}}, "run_times": {"this_calculation": ["r²SCAN DFPT permittivity and Born charges with their ground state (3 atoms, 7×7×7 k-mesh, 10×10×10 non-uniform k-mesh for the field's response in a reduced basis): 88 s on 4 vCPUs (Intel Xeon).", "RPA@r²SCAN dielectric matrix at one q-point with its ground state (3 atoms, 2×2×2 k-mesh, 569 empty bands, 150 eV screening cutoff): 5 s on 4 vCPUs (Intel Xeon).", "DD-RSH-CAM single point (3 atoms, 6×6×6 k-mesh): 8 s on 16 vCPUs (AMD EPYC).", "DD-RSH-CAM's screened stand-in single point with band energies (3 atoms, 6×6×6 k-mesh, bands at 1 k-point): 30 s on 16 vCPUs (Intel Xeon).", "r²SCAN+SOC single point with band energies (3 atoms, 6×6×6 k-mesh, with a search for the band edges over many further k-points): 14 s on 4 vCPUs (AMD EPYC).", "Together these used 17 vCPU-minutes."]}}